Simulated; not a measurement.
{"material": "amorphous SiO₂/largely crystalline HfO₂ with an oxide layer of 75% Li and 25% Ga", "family": "dipole layers between amorphous silica and largely crystalline hafnia", "design": {"dopant": "Li", "codopant": "Ga", "share": 25}, "added_cations_1e14_per_cm2": {"Ga": 1.81, "Li": 5.44}, "method": "Learned potentials made this structure. NEP89 quenched the two films, and PET-MAD relaxed them, and then, with every mass set to 25 u, melted the middle of the stack at 5000 K, held it at 3200 K for 4.5 ps, cooled it to 1400 K in 9 ps and then to 100 K, and relaxed it. r²SCAN at 500 eV (PAW, Γ point, dipole correction) then relaxed it for up to 12 steps, towards 0.12 eV/Å. Atoms tagged 0 stayed where the potentials put them, and those tagged 2 moved as one body. The undoped stacks' and crystalline oxides' values were calculated beforehand in the DFT code, with the same PAW files. A threshold shift is the vacuum step of a blank, which is the same stack with a layer of HfO₂, less this stack's.", "check_against_measurements": "This method missed its check: for six elements, differences between mean shifts were 0.32 V off, where 0.25 was allowed and predicting no change gives 0.44. That supports a large change's direction, and not its size. The other quantities are unchecked. No measured shift was compared for Ga. No measured shift was compared for Li.", "limits": "There is no silicon channel, gate metal or fixed charge, and the layer was put at the interface by hand. The potentials have no explicit long-range electrostatics. PET-MAD's energies favour large dipoles more than r²SCAN's do, so it probably exaggerates differences between layers. The slab's free faces can set its gap. The melt's height is fixed by an assumed volume for each oxide, which the added thickness mostly repeats.", "note": "This is one small glass. Its step scatters from glass to glass by 0.6 to 1.2 V, depending on the layer, so only the mean of many is a prediction. A state's shares are as the DFT code divides it among the atoms, and another division would give other shares.", "zero_of_the_shifts": "The blank only adds HfO₂ to HfO₂, which should shift nothing, yet its vacuum step lies 0.26 ± 0.05 V from that of the stack with no layer, for an unknown cause. So the zero of these shifts is unsure by about that much, and those from the blank were mostly more negative than the measured ones.", "threshold_shift_of_all_cells_V": {"mean": -0.715, "standard_error": 0.075, "cells": 126, "mean_from_the_stack_with_no_layer": -0.449}, "r2SCAN": {"vacuum_step_hafnia_less_silica_eV": -1.697, "slab_gap_eV": 3.67, "highest_filled_state_shares": {"O": 0.94, "Si": 0.03, "Hf": 0.02, "Li": 0.01, "Ga": 0.01}, "lowest_empty_state_shares": {"O": 0.44, "Si": 0.0, "Hf": 0.55, "Li": 0.0, "Ga": 0.0}, "threshold_shift_V": 0.126, "largest_force_left_eV_per_angstrom": 0.056, "dopants": {"Ga": {"effective_coordination_number": 3.93, "oxygen_bond_angstrom": 1.851, "share_of_its_oxygens_on_Si": 0.62, "share_of_its_oxygens_on_Hf": 0.5}, "Li": {"effective_coordination_number": 3.2, "oxygen_bond_angstrom": 1.989, "share_of_its_oxygens_on_Si": 0.72, "share_of_its_oxygens_on_Hf": 0.67}}, "Si_O_Si_bridges": 39, "oxygens_on_one_Si": 18, "O_O_bonds": 0}, "structure_from_the_learned_potentials": {"cell_angstrom": [10.5, 10.5, 27.0], "elements": "O Si Si O O Si Si O O Si O O O O O O Si Si O O O O O Si O O O O O Si O O Si Si Si O O O O O Si O Si O O Si O Si O O O O O O Si Si Si O Si O Si O O O O O Si Si Si O O O O O O O Hf O O Hf Hf O Hf O Hf O O Hf O O O Hf O O Hf O Hf O O Hf O O O O Hf O O O Hf Hf O O O Hf O Hf O Hf O O O Hf O Hf O Hf O O O Hf O O Hf O O Hf O Hf O O O Hf O O Li Li O O Ga Li Li Ga O O Li O Li O", "tags": "01110110100100100000110011110000010110001101001101000110001101001101100012212112121121211212222111121122221221122221211121122112121112212211212211111111111111", "positions_angstrom": [[3.617, 1.126, 7.214], [0.075, 0.207, 11.376], [7.604, 0.607, 11.532], [7.842, 0.797, 9.917], [2.63, 7.328, 5.388], [7.44, 1.106, 15.144], [3.025, 1.304, 11.244], [6.095, 4.151, 5.625], [6.727, 6.627, 13.518], [1.507, 3.139, 6.011], [9.418, 0.23, 5.842], [2.066, 8.228, 9.881], [2.141, 4.634, 5.772], [0.182, 6.115, 5.834], [6.001, 2.854, 9.982], [10.441, 2.784, 5.678], [6.279, 2.517, 5.815], [1.749, 6.162, 6.164], [7.219, 9.412, 6.693], [8.988, 1.961, 7.765], [4.058, 0.06, 11.365], [1.535, 0.864, 12.012], [2.459, 2.173, 5.114], [8.832, 9.543, 6.794], [4.995, 5.285, 15.409], [4.728, 8.128, 11.125], [8.319, 7.284, 10.698], [1.934, 7.448, 12.527], [9.32, 8.074, 6.398], [2.61, 7.685, 8.483], [4.846, 8.746, 6.155], [6.202, 2.205, 7.414], [6.778, 5.261, 6.615], [6.41, 6.086, 15.008], [9.443, 6.507, 6.77], [10.451, 1.025, 9.957], [9.14, 0.528, 12.098], [1.699, 2.822, 7.606], [9.465, 6.393, 8.401], [7.808, 2.2, 5.363], [1.171, 7.786, 11.182], [5.968, 6.063, 10.379], [3.26, 8.761, 5.931], [0.325, 6.47, 10.692], [5.09, 1.649, 5.098], [9.194, 1.832, 6.14], [2.754, 1.599, 9.688], [5.141, 9.501, 11.905], [9.324, 9.931, 8.293], [8.822, 4.806, 10.495], [3.969, 6.852, 8.797], [2.619, 8.9, 7.409], [6.53, 4.688, 8.115], [0.211, 9.122, 11.297], [3.75, 5.959, 16.285], [3.077, 2.262, 8.242], [6.088, 8.315, 7.061], [6.265, 6.781, 6.57], [9.346, 6.258, 10.005], [2.93, 7.05, 15.367], [3.602, 1.123, 5.584], [6.619, 1.528, 12.352], [8.343, 5.433, 6.271], [1.749, 6.509, 7.771], [6.739, 9.668, 11.525], [0.114, 10.066, 14.207], [5.746, 3.326, 8.492], [9.159, 0.905, 8.976], [5.199, 7.279, 9.766], [5.972, 8.356, 8.694], [3.092, 10.142, 5.081], [4.138, 3.494, 8.342], [6.991, 2.91, 18.255], [0.362, 8.153, 19.896], [0.411, 9.904, 21.85], [9.782, 9.996, 18.061], [1.776, 9.903, 20.375], [4.988, 9.285, 13.526], [7.92, 2.514, 14.628], [7.025, 2.896, 20.394], [10.043, 7.848, 17.984], [5.614, 1.151, 19.905], [9.34, 3.978, 14.633], [4.216, 6.976, 17.499], [9.617, 4.647, 21.486], [4.661, 9.408, 16.886], [8.469, 9.9, 21.916], [7.341, 5.569, 11.833], [6.086, 4.296, 12.566], [8.137, 4.646, 20.107], [2.851, 4.716, 16.762], [7.025, 6.397, 20.394], [3.212, 9.901, 21.91], [8.471, 6.4, 21.916], [1.776, 2.902, 20.373], [6.77, 9.899, 18.343], [9.888, 1.477, 17.992], [5.822, 1.003, 15.543], [9.497, 3.42, 17.294], [7.028, 9.898, 20.389], [1.484, 6.688, 18.132], [2.112, 9.97, 18.206], [5.655, 2.896, 21.866], [5.61, 4.646, 19.907], [1.775, 6.403, 20.375], [2.891, 8.153, 20.091], [8.43, 8.267, 16.798], [8.14, 8.148, 20.102], [9.615, 8.149, 21.485], [0.834, 4.761, 17.436], [6.908, 6.336, 18.299], [5.611, 8.142, 19.907], [8.47, 2.896, 21.919], [9.617, 1.15, 21.484], [5.656, 6.394, 21.866], [2.658, 8.432, 16.965], [0.36, 4.651, 19.894], [6.154, 8.092, 17.603], [2.603, 2.131, 15.346], [0.35, 1.036, 16.286], [0.412, 2.902, 21.851], [6.055, 1.189, 17.752], [8.976, 5.042, 13.1], [4.358, 4.65, 21.488], [5.655, 9.898, 21.857], [7.936, 4.71, 17.687], [9.536, 5.891, 17.954], [2.894, 1.15, 20.089], [1.359, 2.687, 18.151], [4.359, 8.149, 21.488], [2.729, 10.115, 15.516], [8.12, 0.98, 16.696], [2.478, 1.233, 17.14], [2.89, 4.655, 20.092], [0.411, 6.4, 21.852], [1.186, 1.207, 14.269], [0.365, 1.156, 19.894], [4.36, 1.149, 21.486], [6.203, 7.539, 15.694], [0.123, 2.742, 13.74], [8.142, 1.149, 20.099], [9.525, 9.788, 15.865], [3.213, 2.901, 21.902], [3.213, 6.403, 21.907], [6.913, 8.523, 14.098], [1.33, 6.984, 14.31], [0.597, 8.404, 16.364], [7.882, 10.159, 14.57], [4.554, 10.102, 15.148], [3.932, 3.35, 15.834], [10.13, 4.36, 11.79], [5.492, 2.863, 11.728], [0.282, 5.052, 15.591], [4.257, 1.915, 17.516], [7.641, 8.783, 9.91], [3.681, 2.512, 12.047], [3.706, 7.358, 12.909], [7.582, 5.134, 15.716]]}, "structure_after_r2SCAN": {"cell_angstrom": [10.5, 10.5, 27.0], "elements": "O Si Si O O Si Si O O Si O O O O O O Si Si O O O O O Si O O O O O Si O O Si Si Si O O O O O Si O Si O O Si O Si O O O O O O Si Si Si O Si O Si O O O O O Si Si Si O O O O O O O Hf O O Hf Hf O Hf O Hf O O Hf O O O Hf O O Hf O Hf O O Hf O O O O Hf O O O Hf Hf O O O Hf O Hf O Hf O O O Hf O Hf O Hf O O O Hf O O Hf O O Hf O Hf O O O Hf O O Li Li O O Ga Li Li Ga O O Li O Li O", "tags": "01110110100100100000110011110000010110001101001101000110001101001101100012212112121121211212222111121122221221122221211121122112121112212211212211111111111111", "positions_angstrom": [[3.617, 1.126, 7.214], [0.135, 0.319, 11.416], [7.653, 0.724, 11.499], [7.859, 0.867, 9.883], [2.63, 7.328, 5.388], [7.605, 1.64, 14.781], [3.115, 1.363, 11.194], [6.095, 4.151, 5.625], [6.794, 6.984, 13.281], [1.507, 3.139, 6.011], [9.418, 0.23, 5.842], [2.072, 8.278, 9.866], [2.141, 4.634, 5.772], [0.182, 6.115, 5.834], [5.978, 2.87, 10.0], [10.441, 2.784, 5.678], [6.279, 2.517, 5.815], [1.749, 6.162, 6.164], [7.219, 9.412, 6.693], [8.988, 1.961, 7.765], [4.179, 0.152, 11.136], [1.635, 0.997, 11.93], [2.459, 2.173, 5.114], [8.832, 9.543, 6.794], [5.181, 5.832, 15.286], [4.794, 8.206, 11.087], [8.319, 7.382, 10.611], [1.969, 7.603, 12.537], [9.32, 8.074, 6.398], [2.61, 7.685, 8.483], [4.846, 8.746, 6.155], [6.202, 2.205, 7.414], [6.778, 5.261, 6.615], [6.588, 6.585, 14.816], [9.443, 6.507, 6.77], [10.5, 1.039, 9.933], [9.178, 0.696, 12.044], [1.699, 2.822, 7.606], [9.465, 6.393, 8.401], [7.808, 2.2, 5.363], [1.195, 7.894, 11.194], [5.966, 6.069, 10.348], [3.26, 8.761, 5.931], [0.337, 6.578, 10.714], [5.09, 1.649, 5.098], [9.194, 1.832, 6.14], [2.742, 1.69, 9.69], [5.203, 9.602, 11.787], [9.324, 9.931, 8.293], [8.873, 4.888, 10.522], [3.969, 6.852, 8.797], [2.619, 8.9, 7.409], [6.53, 4.688, 8.115], [0.243, 9.23, 11.342], [3.969, 6.57, 16.142], [3.077, 2.262, 8.242], [6.088, 8.315, 7.061], [6.265, 6.781, 6.57], [9.374, 6.337, 9.997], [3.134, 7.619, 15.18], [3.602, 1.123, 5.584], [6.686, 1.634, 12.377], [8.343, 5.433, 6.271], [1.749, 6.509, 7.771], [6.824, 9.764, 11.52], [0.28, 10.725, 13.974], [5.746, 3.326, 8.492], [9.203, 0.916, 8.973], [5.199, 7.297, 9.76], [5.972, 8.356, 8.694], [3.092, 10.142, 5.081], [4.138, 3.494, 8.342], [7.284, 3.552, 18.001], [0.611, 8.832, 19.624], [0.66, 10.583, 21.579], [9.982, 10.668, 17.811], [2.026, 10.581, 20.104], [5.0, 9.576, 13.411], [8.226, 2.992, 14.262], [7.274, 3.574, 20.123], [10.261, 8.51, 17.742], [5.863, 1.829, 19.634], [9.606, 4.474, 14.495], [4.45, 7.616, 17.303], [9.866, 5.325, 21.215], [4.88, 9.99, 16.592], [8.718, 10.579, 21.645], [7.378, 5.704, 11.776], [6.17, 4.412, 12.601], [8.386, 5.324, 19.836], [3.068, 5.334, 16.62], [7.274, 7.075, 20.122], [3.461, 10.579, 21.639], [8.72, 7.078, 21.644], [2.025, 3.58, 20.102], [6.98, 10.572, 18.071], [10.101, 2.136, 17.716], [6.002, 1.606, 15.227], [9.73, 4.072, 16.934], [7.278, 10.576, 20.118], [1.726, 7.367, 17.878], [2.352, 10.629, 17.946], [5.904, 3.574, 21.595], [5.859, 5.324, 19.636], [2.024, 7.081, 20.104], [3.14, 8.831, 19.82], [8.626, 8.899, 16.596], [8.389, 8.826, 19.831], [9.864, 8.827, 21.214], [1.071, 5.412, 17.194], [7.155, 6.995, 18.042], [5.86, 8.82, 19.636], [8.719, 3.574, 21.648], [9.866, 1.828, 21.213], [5.905, 7.073, 21.595], [2.873, 9.074, 16.728], [0.609, 5.33, 19.623], [6.431, 8.742, 17.312], [2.792, 2.831, 15.138], [0.57, 1.691, 16.034], [0.662, 3.58, 21.58], [6.325, 1.855, 17.452], [9.114, 5.53, 13.026], [4.607, 5.328, 21.217], [5.904, 10.577, 21.586], [8.183, 5.368, 17.464], [9.785, 6.543, 17.702], [3.143, 1.829, 19.818], [1.579, 3.353, 17.903], [4.608, 8.827, 21.217], [2.934, 10.788, 15.264], [8.301, 1.618, 16.373], [2.725, 1.92, 16.892], [3.139, 5.333, 19.821], [0.66, 7.078, 21.581], [1.464, 1.814, 14.02], [0.614, 1.834, 19.623], [4.609, 1.827, 21.215], [6.466, 8.067, 15.443], [0.412, 3.354, 13.447], [8.391, 1.827, 19.828], [9.712, 10.427, 15.618], [3.462, 3.58, 21.631], [3.462, 7.082, 21.636], [7.104, 8.948, 13.771], [1.359, 7.178, 14.3], [0.796, 9.056, 16.13], [8.013, 10.621, 14.385], [4.76, 10.691, 14.876], [4.178, 4.003, 15.572], [10.339, 4.684, 11.776], [5.551, 2.99, 11.758], [0.561, 5.696, 15.337], [4.522, 2.579, 17.227], [7.666, 8.895, 9.831], [3.749, 2.498, 12.132], [3.61, 7.847, 13.28], [7.773, 5.655, 15.514]]}, "run_times": ["melt and quench of 2 cells with the learned potential PET-MAD, 64 runs (158 atoms): 2,067 to 6,569 s each on 4 vCPUs (AMD EPYC, Intel Xeon).", "r²SCAN relaxation, 126 runs (158 atoms): 96 to 869 s each on 16 vCPUs (AMD EPYC, Intel Xeon).", "HSE06 single point, 4 runs (158 atoms): 362 to 880 s each on 16 vCPUs (AMD EPYC, Intel Xeon)."]}